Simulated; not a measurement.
{"formula": "RbK4CuAs2", "space_group": "P6_3/mmc", "property": "orbital make-up of the electronic states", "method": {"name": "r²SCAN+rVV10, with Löwdin's projections of the states", "program": "our DFT code", "known_error": "In our tests on 61 crystals, our DFT code and VASP agreed within 0.05 eV on a centre and 1 point on a share nine times in ten, but another choice of orbitals often changes a share by 10 to 60% of itself, and typically moves a centre by 0.1 eV, or by 0.3 for an early metal's d and 0.7 for a metal's p."}, "notes": ["Our DFT code projects the states on free atoms' orbitals, made orthogonal by Löwdin's method, and our own script averages over energy, so counts and shares are approximate.", "A shell's centre is the mean energy of the middle 80% of its filled states, over all its element's atoms, and its marks are the means around their 10% and 90% points. Its count includes its share of the bonds, so a formally empty shell has one too.", "The shares of the highest filled and the lowest empty state are means over any states that are degenerate with them. Those within 0.3 eV can differ, since a flatter band nearby can outweigh that state.", "These states are calculated without spin–orbit coupling, which would split Rb 4p."], "caution": "Some of these results are doubtful; see the notes after them.", "values": {"filled_shells": {"Rb 4p": {"electrons_per_atom": 6.0, "centre_eV": -12.41, "lower_mark_eV": -12.5, "upper_mark_eV": -12.4}, "K 3p": {"electrons_per_atom": 6.0, "centre_eV": -14.94, "lower_mark_eV": -15.1, "upper_mark_eV": -14.8}, "Cu 3d": {"electrons_per_atom": 9.8, "centre_eV": -2.02, "lower_mark_eV": -2.5, "upper_mark_eV": -1.2}, "As 4s": {"electrons_per_atom": 1.8, "centre_eV": -9.29, "lower_mark_eV": -9.5, "upper_mark_eV": -8.1}, "As 4p": {"electrons_per_atom": 4.7, "centre_eV": -1.04, "lower_mark_eV": -2.7, "upper_mark_eV": -0.1}}, "shares_within_0.3_eV_of_the_valence_band_top_percent": {"As 4p": 74, "Cu 3d": 17, "the rest": 9}, "shares_within_0.3_eV_of_the_conduction_band_bottom_percent": {"As 4s": 19, "As 4p": 8, "Cu 3d": 5, "the rest": 67}, "shares_of_the_highest_filled_state_percent": {"As 4p": 79, "Cu 3d": 16, "the rest": 5}, "shares_of_the_lowest_empty_state_percent": {"As 4s": 22, "Cu 3d": 6, "the rest": 71}}, "structure": {"cell": {"a": 5.736, "c": 18.634}, "sites": [["Rb", "2c", "1/3", "2/3", 0.25], ["K", "4e", 0, 0, 0.145], ["K", "4f", "1/3", "2/3", 0.0494], ["Cu", "2d", "1/3", "2/3", 0.75], ["As", "4f", "1/3", "2/3", 0.6262]], "relaxed_in": "r²SCAN+rVV10", "starting_structure": "a calculated one, made by putting other elements into a structure from the Materials Project or the Crystallography Open Database and relaxing it with the learned potential PET-OMat"}, "ground_state": {"method": "r²SCAN+rVV10", "program": "our DFT code", "energy_above_hull_meV_per_atom": 1, "magnetic_order": "none"}, "notes_on_the_results": {"notes": ["Energies are from the valence-band top, and states are counted down to −12 eV, or −17 for Rb 4p, K 3p, As 4s and As 4p. A shell may have gaps between its marks, so its centre is a mean and needn't be a level. Weight in a distant band can pull a mark far out, and the centre too.", "The highest energy at which Rb 4p holds most of the states is −12.35 eV, and the next band begins 2.70 eV above that. The highest energy at which K 3p holds most of the states is −14.75 eV, and the next band begins 2.25 eV above that.", "The rest of the states lies in shells that aren't named, such as most elements' outer s, or in no orbital, as between the atoms. At the conduction-band bottom it is so large that the named shells are a poor description. Most metals' empty p shells aren't projected on, so their neighbours' counts and shares take in part of that weight.", "The remaining notes are on the crystal's structure and ground state.", "At its size, the gap in r²SCAN+rVV10 is typically 20 to 40% too narrow, by our tests, and can be under half the real one."]}, "run_times": {"this_property": ["Our DFT code, r²SCAN+rVV10 single point with density of states (16 atoms, 108 k-points, 363-point k-mesh for the density of states): 32 s on 16 vCPUs (Intel Xeon)."]}}